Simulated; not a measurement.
{"formula": "PbZrF6", "space_group": "Cmme", "property": "band gap under pressure", "method": {"name": "r²SCAN, from cells of slightly less and more volume with the shape and atoms relaxed, at 0 K", "program": "dft", "known_error": "In our tests of r²SCAN on nine mostly stiff crystals without moments, the gap's dE/d ln V was on average 1.0 eV from the measured one and its dE/dP 7 meV per GPa, though a soft crystal's error per GPa can be many times that."}, "notes": ["The slopes leave out spin–orbit coupling, which can change them.", "The remaining notes are on the crystal's structure and ground state.", "The gap of a halide in r²SCAN is typically 25 to 35% too narrow, by our tests.", "With spin–orbit coupling a gap in r²SCAN is usually too narrow, so it needn't be nearer the real one than the gap without."], "caution": "Some of these results are doubtful; see the notes after them.", "values": {"gap_slope_with_pressure_meV_per_GPa": 41.1, "gap_slope_with_log_volume_eV": -3.0, "least_direct_gap_slope_with_log_volume_eV": -3.41, "hydrostatic_bulk_modulus_GPa": 72.9}, "structure": {"cell": {"a": 7.542, "b": 11.221, "c": 5.334}, "sites": [["Pb", "4g", 0, 0.25, 0.4686], ["Zr", "4a", 0.25, 0, 0], ["F", "8m", 0, 0.0701, 0.1616], ["F", "16o", 0.1871, 0.1281, 0.7441]], "relaxed_in": "r²SCAN", "starting_structure": "a calculated one from the Materials Project"}, "ground_state": {"method": "r²SCAN", "program": "dft", "energy_above_hull_meV_per_atom": 0, "band_gap_eV": 5.62, "band_gap_with_spin_orbit_eV": 5.03, "magnetic_order": "none"}, "notes_on_the_results": {"notes": ["With 2% less and more volume (steps of 0.02 in ln V), and the shape and atoms relaxed, the pressure changes by +1.41 and −1.51 GPa, which is a bulk modulus of 72.9 GPa. Each 1% of volume changes a by 0.27%, b by −0.13% and c by 0.86%.", "The r²SCAN gap changes by +58 meV when squeezed and by −62 meV when stretched, so dE/d ln V is −3.00 eV and dE/dP is 41.1 meV per GPa.", "The least direct gap changes by +71 meV when squeezed and by −65 meV when stretched, so its dE/d ln V is −3.41 eV and its dE/dP is 46.7 meV per GPa.", "Its elastic constants didn't settle whether the structure is mechanically stable, and these results are for it with its symmetry kept."]}, "run_times": {"this_property": ["r²SCAN relaxation in a fixed cell, 8 runs (16 atoms, 192 k-points): from 10 s (3 steps) to 17 s (4 steps) on 16 vCPUs (AMD EPYC), summing to 1.8 min.", "r²SCAN single point with band energies, 3 runs (16 atoms): from 14 s to 18 s (both of those: 54 k-points, bands at 48 k-points) on 4 vCPUs (AMD EPYC), summing to 47 s.", "Together these used 32 vCPU-minutes."]}}